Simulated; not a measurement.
{"formula": "Sc3Pd12Cu", "space_group": "P4/mmm", "property": "Bader charges", "method": {"name": "r²SCAN, with Bader's analysis of the density", "program": "our DFT code", "known_error": "In our tests on over 100 crystals, our DFT code's and VASP's mean charges of an element differed by 0.01 e in the median, and by about 0.3 e at most, in perchlorates, where our DFT code's match a calculation with all the electrons."}, "notes": ["Sites are numbered by element in the order of the structure's list, and are given only where an element's atoms differ by 0.05 e or more.", "A Bader charge is not an oxidation state: in a salt it's usually smaller, and in an alloy it also counts how the atoms share the space.", "Our own script averages the atoms' charges, and gives any maximum of the density on a bond between two like atoms of a non-metal or metalloid to those atoms.", "Electrons between the atoms, as in an electride, count as an atom's unless the density has a maximum there."], "structure": {"cell": {"a": 3.949, "c": 15.723}, "sites": [["Sc", "1a", 0, 0, 0], ["Sc", "2g", 0, 0, 0.2546], ["Pd", "1c", 0.5, 0.5, 0], ["Pd", "1d", 0.5, 0.5, 0.5], ["Pd", "2h", 0.5, 0.5, 0.2539], ["Pd", "4i", 0, 0.5, 0.1271], ["Pd", "4i", 0, 0.5, 0.3807], ["Cu", "1b", 0, 0, 0.5]], "relaxed_in": "r²SCAN", "starting_structure": "a calculated one from the Alexandria database"}, "values": {"mean_charges_e": {"Sc": 1.66, "Pd": -0.44, "Cu": 0.3}, "charges_of_unlike_sites_e": {"Pd1": -0.56, "Pd2": -0.13, "Pd3": -0.53, "Pd4": -0.54, "Pd5": -0.34}, "mean_basin_volumes_Å3": {"Sc": 9.8, "Pd": 17.0, "Cu": 11.6}}, "ground_state": {"method": "r²SCAN", "program": "our DFT code", "energy_above_hull_meV_per_atom": 19, "magnetic_order": "none"}, "run_times": {"this_property": ["Our DFT code, r²SCAN single point with Bader charges (16 atoms, 864 k-points): 47 s on 16 vCPUs (Intel Xeon)."]}}